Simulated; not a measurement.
{"material": "amorphous SiO₂/largely crystalline HfO₂ with an oxide layer of 75% Mo and 25% Sc", "family": "dipole layers between amorphous silica and largely crystalline hafnia", "design": {"dopant": "Sc", "codopant": "Mo", "share": 75}, "added_cations_1e14_per_cm2": {"Mo": 5.44, "Sc": 1.81}, "method": "Learned potentials made this structure. NEP89 quenched the two films, and PET-MAD relaxed them, and then, with every mass set to 25 u, melted the middle of the stack at 5000 K, held it at 3200 K for 4.5 ps, cooled it to 1400 K in 9 ps and then to 100 K, and relaxed it. r²SCAN at 500 eV (PAW, Γ point, dipole correction) then relaxed it for up to 12 steps, towards 0.12 eV/Å. Atoms tagged 0 stayed where the potentials put them, and those tagged 2 moved as one body. The undoped stacks' and crystalline oxides' values were calculated beforehand in the DFT code, with the same PAW files. A threshold shift is the vacuum step of a blank, which is the same stack with a layer of HfO₂, less this stack's.", "check_against_measurements": "This method missed its check: for six elements, differences between mean shifts were 0.32 V off, where 0.25 was allowed and predicting no change gives 0.44. That supports a large change's direction, and not its size. The other quantities are unchecked. No measured shift was compared for Mo. Measured with Sc alone, in other stacks: −0.05 V for a whole film of its oxide, with fixed charge taken out (Adachi et al., ECS Transactions 11(4), 157, 2007).", "limits": "There is no silicon channel, gate metal or fixed charge, and the layer was put at the interface by hand. The potentials have no explicit long-range electrostatics. PET-MAD's energies favour large dipoles more than r²SCAN's do, so it probably exaggerates differences between layers. The slab's free faces can set its gap. The melt's height is fixed by an assumed volume for each oxide, which the added thickness mostly repeats.", "note": "This is one small glass. Its step scatters from glass to glass by 0.6 to 1.2 V, depending on the layer, so only the mean of many is a prediction. A state's shares are as the DFT code divides it among the atoms, and another division would give other shares.", "zero_of_the_shifts": "The blank only adds HfO₂ to HfO₂, which should shift nothing, yet its vacuum step lies 0.26 ± 0.05 V from that of the stack with no layer, for an unknown cause. So the zero of these shifts is unsure by about that much, and those from the blank were mostly more negative than the measured ones. This layer's mean shift is negative from the blank and positive from the stack with no layer, so the calculation doesn't show which way it moves a threshold.", "threshold_shift_of_all_cells_V": {"mean": -0.142, "standard_error": 0.07, "cells": 127, "mean_from_the_stack_with_no_layer": 0.121}, "r2SCAN": {"vacuum_step_hafnia_less_silica_eV": -1.815, "slab_gap_eV": 2.348, "highest_filled_state_shares": {"O": 0.97, "Si": 0.0, "Hf": 0.0, "Sc": 0.0, "Mo": 0.03}, "lowest_empty_state_shares": {"O": 0.39, "Si": 0.0, "Hf": 0.02, "Sc": 0.0, "Mo": 0.58}, "threshold_shift_V": -0.046, "largest_force_left_eV_per_angstrom": 0.063, "dopants": {"Mo": {"effective_coordination_number": 4.1, "oxygen_bond_angstrom": 1.797, "share_of_its_oxygens_on_Si": 0.04, "share_of_its_oxygens_on_Hf": 0.46}, "Sc": {"effective_coordination_number": 5.0, "oxygen_bond_angstrom": 2.069, "share_of_its_oxygens_on_Si": 0.09, "share_of_its_oxygens_on_Hf": 0.64}}, "Si_O_Si_bridges": 47, "oxygens_on_one_Si": 2, "O_O_bonds": 0}, "structure_from_the_learned_potentials": {"cell_angstrom": [10.5, 10.5, 30.0], "elements": "O O O O Si O Si O O O O O Si O O Si Si Si O Si Si O O O Si O Si O O Si O O O Si O O O O O Si Si O O Si O O O O O Si Si O O O O O O Si Si O Si O O O Si Si O O Si O O Si O Hf Hf O O O O O O O O O O O O Hf O O Hf Hf O O O Hf Hf O O Hf O Hf Hf O Hf Hf Hf Hf O O Hf O Hf O O O O O O O O O O Hf O O O O Hf Hf Hf Hf O O O O Hf O Hf O O Hf O O O Sc O O O O O O O Mo O O O O O O Mo Mo Mo O Mo Sc O O O O Mo O O", "tags": "01001111001000010100011011110001001000001110110010001011111100011010110121211222221112211222122211121112112111222212111121112122211212222221211111111111111111111111111111111", "positions_angstrom": [[7.958, 3.794, 7.504], [6.07, 8.474, 9.909], [5.118, 6.359, 5.204], [9.864, 5.05, 5.953], [2.878, 9.749, 9.373], [0.772, 2.84, 9.63], [3.402, 4.563, 10.846], [6.238, 10.095, 11.904], [9.252, 0.925, 7.655], [0.346, 1.408, 5.522], [4.886, 4.204, 11.408], [6.62, 9.999, 7.518], [1.799, 3.466, 8.466], [5.679, 4.941, 7.293], [5.818, 0.955, 5.345], [0.234, 7.681, 11.9], [1.825, 1.175, 6.2], [5.972, 8.52, 11.55], [1.164, 7.209, 6.411], [4.845, 2.131, 5.896], [5.746, 4.946, 5.66], [6.518, 3.668, 9.548], [6.682, 2.25, 11.679], [1.703, 10.051, 6.205], [0.884, 1.344, 10.249], [4.571, 7.933, 12.164], [8.095, 6.366, 11.623], [7.451, 4.874, 11.756], [5.318, 7.782, 7.534], [0.31, 5.913, 6.985], [3.46, 8.271, 5.859], [2.408, 4.101, 12.029], [8.858, 8.914, 8.684], [5.643, 9.071, 8.467], [2.815, 8.881, 10.7], [2.117, 8.838, 8.284], [7.311, 4.863, 5.195], [4.976, 3.59, 5.144], [1.847, 2.175, 7.488], [2.095, 8.552, 6.686], [9.408, 7.493, 9.252], [10.367, 0.611, 14.173], [7.655, 0.544, 9.843], [9.296, 1.217, 6.026], [9.568, 6.604, 12.343], [3.104, 3.894, 9.358], [4.357, 10.012, 8.785], [9.771, 6.56, 8.01], [8.285, 6.645, 10.037], [6.4, 3.652, 7.977], [5.002, 7.804, 5.934], [8.697, 2.614, 5.45], [0.16, 7.718, 10.267], [8.28, 0.032, 5.476], [10.238, 0.276, 9.842], [8.627, 0.625, 12.284], [3.339, 6.185, 10.628], [8.921, 0.024, 8.953], [7.274, 0.766, 11.424], [1.755, 7.295, 12.38], [6.719, 10.214, 5.881], [3.318, 1.574, 5.622], [5.481, 2.404, 7.406], [0.719, 1.26, 11.87], [10.147, 0.257, 12.601], [8.514, 4.124, 6.008], [2.281, 0.696, 9.744], [6.064, 8.851, 5.256], [6.412, 3.763, 11.148], [10.409, 9.173, 12.442], [1.253, 4.799, 7.717], [3.131, 7.529, 11.504], [6.302, 2.418, 23.033], [9.091, 9.524, 20.751], [7.767, 2.416, 24.425], [10.21, 7.71, 21.253], [9.912, 4.145, 21.095], [1.049, 5.919, 23.036], [1.05, 9.423, 23.032], [1.052, 2.422, 23.042], [9.025, 9.432, 22.835], [3.813, 7.672, 24.791], [2.244, 5.891, 19.097], [7.226, 5.565, 19.774], [2.438, 7.694, 20.921], [6.62, 4.164, 24.855], [3.776, 9.433, 22.836], [1.051, 7.653, 19.408], [0.445, 2.623, 15.782], [3.812, 4.17, 24.802], [5.189, 7.667, 23.326], [7.772, 5.915, 24.424], [1.344, 7.505, 17.321], [1.375, 7.671, 24.844], [9.028, 2.419, 22.843], [5.183, 0.669, 23.325], [5.833, 4.163, 19.119], [4.604, 9.706, 16.611], [9.491, 1.107, 18.753], [10.434, 0.672, 23.327], [4.904, 0.707, 21.246], [2.703, 8.998, 16.88], [6.137, 7.503, 19.427], [6.625, 7.666, 24.851], [3.556, 5.9, 20.748], [6.084, 0.861, 19.621], [7.772, 9.42, 24.421], [3.309, 2.43, 20.73], [10.273, 0.742, 21.167], [2.295, 4.25, 21.029], [2.522, 5.919, 24.421], [6.299, 9.418, 23.036], [2.52, 2.42, 24.43], [9.059, 4.17, 24.799], [2.466, 0.543, 20.748], [1.368, 0.669, 24.854], [3.671, 7.197, 16.498], [4.34, 3.965, 14.529], [4.981, 7.577, 21.2], [7.161, 2.714, 19.752], [9.059, 0.668, 24.8], [4.815, 5.998, 19.134], [4.858, 4.181, 21.096], [8.864, 6.114, 20.748], [6.616, 0.669, 24.85], [5.954, 8.075, 14.783], [3.81, 0.672, 24.798], [1.371, 4.173, 24.856], [10.437, 7.672, 23.323], [8.989, 2.268, 20.46], [3.655, 9.385, 20.721], [10.436, 4.168, 23.33], [7.805, 7.958, 20.451], [9.026, 5.921, 22.839], [9.064, 7.673, 24.792], [3.779, 5.916, 22.839], [2.521, 9.423, 24.42], [3.777, 2.424, 22.844], [5.184, 4.165, 23.33], [2.505, 9.258, 18.898], [6.3, 5.914, 23.039], [0.884, 4.357, 19.492], [10.171, 6.124, 19.299], [7.23, 10.439, 18.174], [9.55, 3.54, 18.668], [1.115, 0.508, 19.2], [7.713, 0.526, 20.8], [8.46, 2.246, 16.587], [10.047, 10.288, 16.539], [2.443, 1.726, 14.429], [5.233, 9.407, 19.423], [1.627, 2.479, 19.371], [1.862, 0.571, 17.106], [6.199, 8.978, 16.166], [6.651, 7.8, 17.472], [1.943, 9.603, 15.055], [4.656, 2.346, 19.185], [3.519, 4.533, 17.198], [5.487, 1.722, 15.923], [6.206, 4.174, 17.177], [1.306, 0.762, 15.324], [8.622, 0.576, 17.133], [9.898, 3.7, 16.804], [9.094, 4.873, 15.929], [2.497, 5.823, 16.754], [2.531, 3.8, 13.93], [7.115, 7.545, 12.152], [10.383, 9.289, 19.24], [7.099, 3.446, 14.503], [0.881, 4.667, 17.402], [5.762, 3.362, 15.538], [1.958, 5.404, 15.114], [7.545, 10.127, 15.72]]}, "structure_after_r2SCAN": {"cell_angstrom": [10.5, 10.5, 30.0], "elements": "O O O O Si O Si O O O O O Si O O Si Si Si O Si Si O O O Si O Si O O Si O O O Si O O O O O Si Si O O Si O O O O O Si Si O O O O O O Si Si O Si O O O Si Si O O Si O O Si O Hf Hf O O O O O O O O O O O O Hf O O Hf Hf O O O Hf Hf O O Hf O Hf Hf O Hf Hf Hf Hf O O Hf O Hf O O O O O O O O O O Hf O O O O Hf Hf Hf Hf O O O O Hf O Hf O O Hf O O O Sc O O O O O O O Mo O O O O O O Mo Mo Mo O Mo Sc O O O O Mo O O", "tags": "01001111001000010100011011110001001000001110110010001011111100011010110121211222221112211222122211121112112111222212111121112122211212222221211111111111111111111111111111111", "positions_angstrom": [[7.958, 3.794, 7.504], [6.073, 8.481, 9.911], [5.118, 6.359, 5.204], [9.864, 5.05, 5.953], [2.879, 9.751, 9.372], [0.773, 2.838, 9.63], [3.418, 4.562, 10.851], [6.267, 10.087, 11.922], [9.252, 0.925, 7.655], [0.346, 1.408, 5.522], [4.91, 4.215, 11.399], [6.62, 9.999, 7.518], [1.799, 3.466, 8.466], [5.679, 4.941, 7.293], [5.818, 0.955, 5.345], [0.237, 7.684, 11.897], [1.825, 1.175, 6.2], [5.977, 8.518, 11.55], [1.164, 7.209, 6.411], [4.845, 2.131, 5.896], [5.746, 4.946, 5.66], [6.528, 3.653, 9.547], [6.693, 2.244, 11.687], [1.703, 10.051, 6.205], [0.895, 1.342, 10.251], [4.569, 7.94, 12.158], [8.099, 6.362, 11.623], [7.473, 4.863, 11.752], [5.318, 7.782, 7.534], [0.31, 5.913, 6.985], [3.46, 8.271, 5.859], [2.457, 4.096, 12.061], [8.858, 8.914, 8.684], [5.643, 9.071, 8.467], [2.808, 8.878, 10.696], [2.117, 8.838, 8.284], [7.311, 4.863, 5.195], [4.976, 3.59, 5.144], [1.847, 2.175, 7.488], [2.095, 8.552, 6.686], [9.408, 7.493, 9.251], [10.419, 0.595, 14.199], [7.682, 0.541, 9.862], [9.296, 1.217, 6.026], [9.564, 6.617, 12.345], [3.101, 3.887, 9.371], [4.357, 10.012, 8.785], [9.771, 6.56, 8.01], [8.285, 6.652, 10.041], [6.4, 3.652, 7.977], [5.002, 7.804, 5.934], [8.697, 2.614, 5.45], [0.158, 7.716, 10.266], [8.28, 0.032, 5.476], [10.263, 0.27, 9.833], [8.655, 0.635, 12.302], [3.335, 6.182, 10.628], [8.936, 0.022, 8.956], [7.298, 0.764, 11.441], [1.755, 7.29, 12.378], [6.719, 10.214, 5.881], [3.318, 1.574, 5.622], [5.481, 2.404, 7.406], [0.737, 1.26, 11.874], [10.176, 0.262, 12.622], [8.514, 4.124, 6.008], [2.294, 0.701, 9.747], [6.064, 8.851, 5.256], [6.43, 3.756, 11.144], [10.428, 9.18, 12.441], [1.253, 4.799, 7.717], [3.129, 7.529, 11.499], [6.254, 2.445, 23.108], [9.082, 9.544, 20.819], [7.718, 2.443, 24.5], [10.189, 7.737, 21.322], [9.886, 4.168, 21.171], [1.0, 5.946, 23.111], [1.001, 9.45, 23.108], [1.003, 2.449, 23.117], [8.976, 9.459, 22.91], [3.765, 7.699, 24.867], [2.23, 5.905, 19.18], [7.2, 5.583, 19.865], [2.409, 7.714, 20.99], [6.571, 4.191, 24.93], [3.728, 9.46, 22.911], [1.037, 7.67, 19.462], [0.406, 2.614, 15.854], [3.763, 4.197, 24.877], [5.141, 7.694, 23.401], [7.723, 5.942, 24.499], [1.361, 7.503, 17.372], [1.326, 7.698, 24.92], [8.979, 2.446, 22.918], [5.135, 0.696, 23.4], [5.809, 4.179, 19.172], [4.63, 9.692, 16.663], [9.472, 1.107, 18.824], [10.385, 0.699, 23.402], [4.869, 0.736, 21.316], [2.725, 8.995, 16.944], [6.121, 7.52, 19.515], [6.576, 7.694, 24.926], [3.535, 5.918, 20.824], [6.066, 0.88, 19.695], [7.723, 9.447, 24.496], [3.291, 2.449, 20.8], [10.244, 0.762, 21.237], [2.267, 4.269, 21.113], [2.473, 5.946, 24.496], [6.25, 9.445, 23.111], [2.472, 2.447, 24.505], [9.01, 4.198, 24.874], [2.436, 0.559, 20.807], [1.319, 0.696, 24.929], [3.712, 7.184, 16.649], [4.409, 3.97, 14.603], [4.951, 7.602, 21.279], [7.138, 2.736, 19.821], [9.01, 0.695, 24.875], [4.802, 6.018, 19.219], [4.828, 4.195, 21.169], [8.845, 6.133, 20.814], [6.568, 0.696, 24.926], [5.982, 8.041, 14.87], [3.761, 0.699, 24.873], [1.322, 4.2, 24.932], [10.388, 7.699, 23.398], [8.962, 2.286, 20.522], [3.625, 9.405, 20.789], [10.387, 4.195, 23.406], [7.798, 7.978, 20.512], [8.978, 5.948, 22.914], [9.015, 7.7, 24.867], [3.73, 5.944, 22.914], [2.472, 9.45, 24.495], [3.728, 2.451, 22.919], [5.135, 4.192, 23.405], [2.5, 9.266, 18.962], [6.252, 5.942, 23.115], [0.871, 4.37, 19.575], [10.156, 6.14, 19.372], [7.199, 10.492, 18.227], [9.546, 3.536, 18.741], [1.112, 0.526, 19.241], [7.692, 0.539, 20.86], [8.428, 2.262, 16.668], [10.082, 10.366, 16.589], [2.446, 1.757, 14.538], [5.212, 9.42, 19.507], [1.619, 2.5, 19.435], [1.89, 0.576, 17.18], [6.228, 8.952, 16.25], [6.678, 7.798, 17.574], [1.981, 9.6, 15.12], [4.636, 2.368, 19.256], [3.556, 4.533, 17.346], [5.568, 1.706, 15.928], [6.235, 4.16, 17.242], [1.314, 0.748, 15.4], [8.616, 0.594, 17.19], [9.907, 3.709, 16.876], [9.106, 4.876, 15.989], [2.533, 5.81, 16.858], [2.611, 3.792, 13.965], [7.107, 7.53, 12.154], [10.372, 9.306, 19.299], [7.165, 3.458, 14.54], [0.898, 4.664, 17.476], [5.839, 3.354, 15.586], [2.06, 5.373, 15.208], [7.602, 10.074, 15.804]]}, "run_times": ["melt and quench of 2 cells with the learned potential PET-MAD, 64 runs (173 atoms): 3,276 to 6,754 s each on 4 vCPUs (AMD EPYC).", "r²SCAN relaxation, 128 runs (173 atoms): 110 to 1,056 s each on 16 vCPUs (AMD EPYC, Intel Xeon).", "HSE06 single point, 4 runs (173 atoms): 512 to 878 s each on 16 vCPUs (AMD EPYC, Intel Xeon)."]}